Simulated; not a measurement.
{"formula": "Mg14ZnSi", "space_group": "Amm2", "property": "electric field gradients and quadrupole couplings", "method": {"name": "r²SCAN", "program": "dft", "known_error": "In our tests on 74 crystals, 83 quadrupole couplings of various elements lay typically 10% from the measured ones, and within 25% four times in five, though small ones can be far off."}, "notes": ["The gradients are for atoms at rest. Vzz is the tensor's principal value of largest size. A coupling is the size of eQVzz/h, for the isotope's tabulated quadrupole moment Q (Stone, IAEA, INDC(NDS)-0833, 2021). A site's number counts its element's sites in the structure's order."], "caution": "Some of these results are doubtful; see the notes after them.", "values": {"sites": {"Mg1": {"Vzz_1e21_V_per_m2": -0.18, "asymmetry": 0.63, "isotope": "25Mg", "quadrupole_coupling_size_MHz": 0.881, "highest_NQR_line_MHz": 0.248}, "Mg2": {"Vzz_1e21_V_per_m2": null}, "Mg3": {"Vzz_1e21_V_per_m2": 0.17, "asymmetry": 0.15, "isotope": "25Mg", "quadrupole_coupling_size_MHz": 0.803, "highest_NQR_line_MHz": 0.24}, "Mg4": {"Vzz_1e21_V_per_m2": 0.36, "asymmetry": 0.4, "isotope": "25Mg", "quadrupole_coupling_size_MHz": 1.75, "highest_NQR_line_MHz": 0.51}, "Mg5": {"Vzz_1e21_V_per_m2": 0.3, "asymmetry": 0.52, "isotope": "25Mg", "quadrupole_coupling_size_MHz": 1.46, "highest_NQR_line_MHz": 0.418}, "Mg6": {"Vzz_1e21_V_per_m2": -0.6, "asymmetry": 0.82, "isotope": "25Mg", "quadrupole_coupling_size_MHz": 2.87, "highest_NQR_line_MHz": 0.783}, "Mg7": {"Vzz_1e21_V_per_m2": 0.14, "asymmetry": 0.97, "isotope": "25Mg", "quadrupole_coupling_size_MHz": 0.679, "highest_NQR_line_MHz": 0.18}, "Zn": {"Vzz_1e21_V_per_m2": 2.41, "asymmetry": 0.5, "Vzz_axis": "along b (towards a neighbouring Si)", "isotope": "67Zn", "quadrupole_coupling_size_MHz": 7.1, "highest_NQR_line_MHz": 2.04}, "Si": {"Vzz_1e21_V_per_m2": 0.78, "asymmetry": 0.16}}}, "structure": {"cell": {"a": 9.971, "b": 6.371, "c": 10.698}, "sites": [["Mg", "2a", 0, 0, -0.0001], ["Mg", "2a", 0, 0, 0.5], ["Mg", "4c", 0.2515, 0, 0.1712], ["Mg", "4c", 0.2528, 0, 0.6713], ["Mg", "4d", 0, 0.2494, 0.7539], ["Mg", "4e", 0.5, 0.2492, 0.2401], ["Mg", "8f", 0.2705, 0.2502, 0.4255], ["Zn", "2b", 0.5, 0, 0.0056], ["Si", "2b", 0.5, 0, 0.5058]], "relaxed_in": "r²SCAN", "starting_structure": "a calculated one from the Alexandria database"}, "ground_state": {"method": "r²SCAN", "program": "dft", "energy_above_hull_meV_per_atom": 87, "magnetic_order": "none"}, "notes_on_the_results": {"notes": ["In 10²¹ V/m², Vzz comes out as −0.13 (asymmetry 0.81) at Mg2. That isn't given as a value, since it changes much with the k-points.", "At Mg1, Mg3, Mg4, Mg5, Mg6, Mg7 and Si, a coarser mesh of k-points may change the gradient by up to a quarter, or by 0.04 × 10²¹ V/m² where it is small.", "Where the asymmetry is near 1, Vzz's sign and axis say little."]}, "run_times": {"this_property": ["r²SCAN single point with electric field gradients, 2 runs (16 atoms): 11 s (288 k-points) and 26 s (600 k-points) on 16 vCPUs (AMD EPYC)."]}}